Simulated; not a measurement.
{"formula": "HfO2", "space_group": "P4_2/nmc", "property": "a dopant's or impurity's charge states, levels and formation energy", "of": {"defect": "interstitial Ag"}, "series": ["Guests between the atoms in HfO2 (P4_2/nmc)", "Ag between the atoms in different crystals"], "results": {"r²SCAN": {"method": {"name": "r²SCAN supercell at one k-point, searched from several starting structures in PBEsol, corrected for its size, and set against HSE06's band edges", "program": "VASP 6.6.1 for the supercells and the alignment of the band edges, and our DFT code for the host's permittivities, gap in HSE06 and competing phases, with our own scripts for the search, the relaxations and the size correction", "known_error": "As it's run here, against 10 measured levels of interstitials (all in Si or Ge), this method was 0.08 eV off on average, or 7% of the gap (18% at worst), where guessing mid-gap is 27% off. Any that it didn't find in the gap (2) count as at its edge. That passed our mark. As it's run here, against 33 measured levels of 4d and 5d metals on a site (21 in Si or Ge), this method was 0.18 eV off on average, or 14% of the gap (35% at worst), and mostly too high, where guessing mid-gap is 26% off. Any that it didn't find in the gap (5) count as at its edge. That passed our mark. The tests of the method as it's run here weren't blind: the calculation, and our rules for which values count, were refined after results on those cases had been seen, though nothing was fitted to them. Formation energies were checked only for 8 interstitial 3d metals in Si, and were 0.43 eV (16%) from measured ones on average, and mostly too low.", "formation_energies": "They are VASP's, and aren't shifted to our DFT code's, since no repeat in that code gave one. Only one of the host's elements is set by our DFT code's formation energy of the host. VASP's PAW files here are lighter, and on 247 binary compounds such files' formation energies differed from our DFT code's by 2% on average, but by up to 0.6 eV an ion in oxides."}, "values": {"stable_charges": null, "transition_levels": null, "formation_energy_with_fermi_level_at_valence_band_top_eV": null, "formation_energy_with_fermi_level_in_mid_gap_eV": null}}, "HSE06": {"method": {"name": "HSE06 supercell at one k-point, with the atoms relaxed from where r²SCAN left them after a search in PBEsol, and corrected for its size", "program": "Our DFT code, after the semilocal runs in VASP 6.6.1, with our own scripts for the search, the relaxations and the size correction", "known_error": "As it's run here, against 9 measured levels of interstitials (all in Si or Ge), this method was 0.13 eV off on average, or 12% of the gap (28% at worst), where guessing mid-gap is 26% off. Any that it didn't find in the gap (2) count as at its edge. That missed our pass mark, since it lacked over a fifth of the levels. It gave no value for 1 more. As it's run here, against 33 measured levels of 4d and 5d metals on a site (21 in Si or Ge), this method was 0.12 eV off on average, or 10% of the gap (32% at worst), and mostly too high, where guessing mid-gap is 26% off. Any that it didn't find in the gap (6) count as at its edge. That passed our mark. The tests of the method as it's run here weren't blind: the calculation, and our rules for which values count, were refined after results on those cases had been seen, though nothing was fitted to them."}, "values": {"stable_charges": null, "transition_levels": null}}, "DD-RSH-CAM": {"method": {"name": "DD-RSH-CAM supercell at one k-point, with the atoms relaxed from where r²SCAN left them after a search in PBEsol, and corrected for its size", "program": "Our DFT code, after the semilocal runs in VASP 6.6.1, with our own scripts for the search, the relaxations and the size correction", "known_error": "As it's run here, against 9 measured levels of interstitials (all in Si or Ge), this method was 0.23 eV off on average, or 20% of the gap (54% at worst), and mostly too high, where guessing mid-gap is 26% off. Any that it didn't find in the gap (2) count as at its edge. That missed our pass mark, since it lacked over a fifth of the levels. It gave no value for 1 more. As it's run here, against 31 measured levels of 4d and 5d metals on a site (21 in Si or Ge), this method was 0.17 eV off on average, or 13% of the gap (32% at worst), and mostly too high, where guessing mid-gap is 25% off. Any that it didn't find in the gap (6) count as at its edge. That passed our mark. It gave no value for 2 more. The tests of the method as it's run here weren't blind: the calculation, and our rules for which values count, were refined after results on those cases had been seen, though nothing was fitted to them."}, "values": {"stable_charges": null, "transition_levels": null}}}, "agreement": "No functional gave this defect settled charges or levels, so there are none to compare.", "explaining_quantities": {"about": "These are for the first supercell, and the charges that came out stable, except those whose energy is only an estimate. Each functional relaxes from the last one's structure, and stops once it's predicted to gain under 8 meV more (16 in r²SCAN, after its first step), so distances may be a few hundredths of an Å off its own minimum, or still the last one's. One k-point can split bonds that should be equal, by as much as 6% for a soft centre in a narrow gap, and so a splitting of that size doesn't show a real distortion. A guest's move off its site may be false too. Orbitals are Kohn–Sham ones at the supercell's one k-point, which misses the band edges, and count from that functional's own valence-band top with no correction for the cell's charge, so they aren't transition levels. The nearest atoms needn't all be bonded.", "host_band_edges_on_r²SCAN's_structure_with_the_mean_potentials_aligned": {"r²SCAN": {"valence_band_top_eV": 0.0, "conduction_band_bottom_eV": 5.25}, "HSE06": {"valence_band_top_eV": -0.68, "conduction_band_bottom_eV": 5.68}}, "r²SCAN": {"moments_and_shares": "within VASP's atomic spheres", "by_charge": {"+4": {"is_settled": false, "nearest_atoms_Å": {"O": [1.96, 1.96, 2.06, 2.09, 2.1, 2.13]}, "largest_move_of_a_host_atom_Å": 0.68, "the_cell's_moment_μB": 1, "moment_on_the_guest_μB": 0.27, "highest_filled_orbital": {"eV": 0.22, "percent_on_the_guest": 28}, "lowest_empty_orbital": {"eV": 0.95, "percent_on_the_guest": 34}}, "+3": {"is_settled": false, "nearest_atoms_Å": {"O": [1.99, 1.99, 2.01, 2.03, 2.36, 2.39]}, "largest_move_of_a_host_atom_Å": 0.52, "the_cell's_moment_μB": 0, "highest_filled_orbital": {"eV": 0.17, "percent_on_the_guest": 21}, "lowest_empty_orbital": {"eV": 1.29, "percent_on_the_guest": 38}}, "+1": {"is_settled": false, "nearest_atoms_Å": {"O": [2.27, 2.27, 2.27, 2.27, 2.42, 2.42, 2.42, 2.42], "Hf": [2.72, 2.72, 2.72, 2.73]}, "largest_move_of_a_host_atom_Å": 0.35, "the_cell's_moment_μB": 0, "highest_filled_orbital": {"eV": 0.64, "percent_on_the_guest": 43}, "lowest_empty_orbital": {"eV": 5.21, "percent_on_the_guest": 13}}, "-1": {"is_settled": false, "nearest_atoms_Å": {"O": [2.25, 2.39, 2.45, 2.55, 2.56, 2.56, 2.64, 2.79], "Hf": [2.6, 2.64, 2.7, 2.74]}, "largest_move_of_a_host_atom_Å": 0.82, "the_cell's_moment_μB": 0, "highest_filled_orbital": {"eV": 3.37, "percent_on_the_guest": 27}, "lowest_empty_orbital": {"eV": 5.05, "percent_on_the_guest": 7}}, "-3": {"is_settled": false, "nearest_atoms_Å": {"O": [2.21, 2.37, 2.46, 2.61, 2.62, 2.72], "Hf": [2.61, 2.62, 2.64]}, "largest_move_of_a_host_atom_Å": 1.01, "the_cell's_moment_μB": 0, "highest_filled_orbital": {"eV": 3.91, "percent_on_the_guest": 4}, "lowest_empty_orbital": {"eV": 4.98, "percent_on_the_guest": 4}}}}}, "structure": {"host": {"relaxed_in": "r²SCAN", "relaxed_by": "our DFT code", "origin_choice": 2, "cell": {"a": 3.576, "c": 5.202}, "sites": [["Hf", "2a", 0.75, 0.25, 0.75], ["O", "4d", 0.25, 0.25, 0.0538]], "starting_structure": "a calculated one from the Materials Project"}, "defect_in_r²SCAN": {"supercell_vectors_Å": [[3.576, 7.153, -5.202], [3.576, 7.153, 5.202], [7.153, -3.576, -5.202]], "the_16_nearest_atoms_from_the_guest_by_charge_Å": {"+4, not settled": [["O", -1.95, -0.02, -0.22], ["O", 1.95, 0.03, -0.23], ["O", -0.06, 1.59, -1.32], ["O", 0.08, -1.6, -1.35], ["O", -0.01, -1.62, 1.33], ["O", 0.01, 1.63, 1.38], ["Hf", 0.01, 0.0, -2.66], ["Hf", -2.0, 1.89, 0.74], ["Hf", 2.01, -1.88, 0.73], ["Hf", 1.99, 1.94, 0.74], ["Hf", -2.01, -1.93, 0.75], ["O", 1.84, -0.05, 2.25], ["O", -1.83, 0.0, 2.25], ["Hf", 0.0, 0.01, 3.24], ["O", -1.92, -0.12, -3.08], ["O", 1.93, 0.1, -3.1]], "+3, not settled": [["O", 0.03, -1.44, -1.37], ["O", -1.97, 0.13, -0.3], ["O", 1.98, 0.11, -0.32], ["O", 0.0, 1.6, 1.24], ["O", 0.14, 1.9, -1.38], ["O", -0.04, -2.0, 1.31], ["Hf", 0.04, 0.25, -2.64], ["Hf", 1.97, -1.8, 0.64], ["O", 1.74, -0.2, 2.16], ["Hf", -2.01, -1.82, 0.66], ["O", -1.8, -0.16, 2.2], ["Hf", 1.9, 2.13, 0.37], ["Hf", -1.98, 2.07, 0.52], ["Hf", -0.02, 0.13, 3.19], ["O", -1.87, 0.0, -3.11], ["O", 1.94, 0.14, -3.23]], "+1, not settled": [["O", 2.1, -0.01, -0.86], ["O", -2.1, 0.02, -0.87], ["O", 0.01, 2.1, 0.87], ["O", -0.02, -2.1, 0.86], ["O", 1.71, 0.01, 1.71], ["O", 0.02, -1.71, -1.71], ["O", -1.72, -0.02, 1.7], ["O", 0.0, 1.72, -1.7], ["Hf", 1.91, -1.93, 0.03], ["Hf", -1.94, -1.91, -0.03], ["Hf", 1.93, 1.92, -0.03], ["Hf", -1.92, 1.94, 0.03], ["Hf", 0.0, 0.01, 2.87], ["Hf", 0.0, 0.0, -2.87], ["O", 0.05, -1.87, 3.58], ["O", 1.87, 0.06, -3.58]], "-1, not settled": [["O", 0.13, -2.1, 0.81], ["O", -2.31, 0.11, -0.6], ["O", 0.58, -1.6, -1.76], ["O", 2.39, 0.07, -0.89], ["O", 1.88, 0.3, 1.71], ["O", -1.65, -0.36, 1.92], ["Hf", -1.61, 2.04, -0.01], ["Hf", -1.96, -1.76, 0.2], ["O", 0.4, 1.95, -1.74], ["Hf", 1.93, 1.88, 0.01], ["Hf", 2.01, -1.86, -0.03], ["O", 0.2, 2.66, 0.82], ["Hf", 0.41, 0.19, -2.8], ["Hf", 0.15, 0.14, 2.87], ["O", -1.57, 0.4, -3.2], ["O", -1.55, -3.28, -1.12]], "-3, not settled": [["O", 0.35, -1.95, 0.98], ["O", -2.33, 0.22, -0.41], ["O", -1.37, 0.46, 1.99], ["Hf", -1.61, 2.04, 0.23], ["O", 1.05, -1.65, -1.73], ["Hf", 0.47, 0.2, -2.57], ["O", 0.33, 2.36, 1.09], ["Hf", -1.79, -1.94, 0.14], ["O", 2.05, 0.32, 1.76], ["O", 2.72, 0.15, -0.71], ["Hf", 2.2, -1.75, 0.1], ["Hf", 2.05, 1.96, 0.03], ["O", 0.92, 2.11, -1.7], ["Hf", 0.38, 0.34, 2.99], ["O", -1.45, -0.09, -3.07], ["O", -1.0, -3.4, -0.99]]}}}, "notes": {"on all the methods": ["Charges from +4 to −3 were calculated, in a supercell of 60 atoms whose images lie 9.5 Å apart. There, at one mean-value k-point, away from Γ, VASP relaxed 29 defect structures with PBEsol, and then, with r²SCAN, the best at each charge that the defect held. A relaxation stops, often at its first step in the second functional, once it is predicted to gain under 4 meV more in the first or 8 meV in the second (16 after its first step), and that gain is counted. One that runs out of steps may have up to 50 meV left. The size correction (after Kumagai and Oba) uses a static permittivity of 17 to 175 by axis.", "Only its likeliest places were calculated, so a lower one may have been missed.", "A guest that takes a host atom's site, and leaves that atom between the others, can count as this defect too, but the search often misses such forms. The values aren't compared with those of the two as separate defects, which may cost less.", "Every value leaves out spin–orbit coupling, which in r²SCAN hardly changes the host's gap.", "The host was relaxed with its symmetry kept. On a coarser k-mesh that both codes took, VASP's gap with the supercell's PAW files differs from our DFT code's in HSE06 by −0.059 eV (−0.9%), and in DD-RSH-CAM by −0.156 eV (−2.1%). The conduction-band bottom is set by our DFT code's gap, so depths below it from VASP's cells would change by as much against VASP's own.", "DD-RSH-CAM's share of exact exchange comes from the electronic permittivity in r²SCAN, and wasn't made self-consistent. Fitted to the screening in the random-phase approximation on r²SCAN's bands, its inverse range is 1.53 Å⁻¹.", "The search can miss a lower structure. In the quickest 59 settled defects of a random sample, twelve further random starting structures at each charge that they held lowered the least energy at some Fermi level by over 0.1 eV in 8, in r²SCAN's first supercell, and by up to 1.3 eV (26% of that gap). This record's search had no such random structures.", "To scale any error here, 0.1 eV is 1.6% of this crystal's gap in HSE06. The tests and other runs of ours that the methods' notes cite mostly used earlier builds of the programs."], "on r²SCAN": ["The band edges are HSE06's, by our DFT code, 6.4 eV apart, with the top placed by VASP. Aligned by the mean electrostatic potential, HSE06's valence-band top lies 0.68 eV below r²SCAN's, and its conduction-band bottom 0.43 eV above r²SCAN's, whose gap is 5.25 eV with the supercell's settings. Unless it is said below, a deep level stays put while those edges move, so its depth changes by that edge's shift.", "The defect's levels aren't settled, since at a charge of −2 a rearrangement reached the far half of the cell. Started from the same rearrangement, the perfect supercell gains nothing that matters in PBEsol, so the rearrangement is the defect's own, and reaches too far for this cell.", "The study goes on without counting those runs of the defect, so none of the numbers below is settled. That leaves no calculated state at a charge of −2, though one there may be stable. It may lie far lower, so any formation energy below may be far too high, and any charge beyond those that were calculated is a guess. As the Fermi level rises through the gap, the defect's charge goes from +4 to +3, then +1, then −1, then −3. (+4/+3) lies 0.91 eV above the valence-band top and 5.46 eV below the conduction-band bottom. (+3/+1) lies 1.31 eV above the valence-band top and 5.05 eV below the conduction-band bottom. It takes more than one electron at once, but there the charge +2 lies 0.02 eV higher, so near that a negative U isn't shown. (+1/−1) lies 5.06 eV above the valence-band top and 1.31 eV below the conduction-band bottom. It takes more than one electron at once (negative U), and there the charge 0 lies 0.33 eV higher. (−1/−3) isn't settled: at a charge of −2, a state that holds its hole may be missing. Whatever that state's energy, the charges −1 and −3 cross 5.41 eV above the valence-band top and 0.95 eV below the conduction-band bottom. The charge of −1 may not be stable at all, since the state at a charge of −2 may lie lower.", "At a charge of +1, it has 8 O at 2.27 to 2.42 Å and 4 Hf at 2.73 Å. At a charge of +3, it has 6 O at 1.99 to 2.39 Å. At a charge of −1, it has 7 O at 2.25 to 2.64 Å and 4 Hf at 2.60 to 2.74 Å, and 2 O atoms have moved 0.8 Å away from it. At a charge of +4, with one unpaired electron and 83% of the atoms' spin on one Ag and four O, it has 6 O at 1.96 to 2.13 Å. At a charge of −3, it has 5 O at 2.21 to 2.62 Å and 3 Hf at 2.61 to 2.64 Å, and one O atom has moved 1.0 Å away from it.", "Formation energy, not settled: 5.26 eV with the Fermi level in mid-gap (−1.46 eV at the valence-band top and 3.92 eV at the conduction-band bottom), under the conditions of growth that favour the defect most, with a chemical potential, counted from the element at 0 K, of 0.00 eV for Ag, in equilibrium with elemental Ag. Where the energy is below zero, the defect would form until it had moved the Fermi level.", "At a charge of −1 the defect can capture a hole from the valence-band top, which frees 4.73 eV. Its luminescence isn't settled, since its levels aren't, so these numbers are only for information. The atoms then move, by 3.9 amu^½ Å in mass-weighted distance, and give 1.15 eV to phonons, so the emission peaks at 3.58 eV. Of that relaxation, 0.42 eV is the correction for the cell's size, mostly for the ions' polarisation beyond it. The motion and its forces are only those within the cell. By the forces that set off that motion, the phonons' mean energy is 57 meV, and so the Huang–Rhys factor is 20. That makes the band 0.60 eV wide at half its height in the cold, and 0.67 eV at 300 K. The two states' parabolas cross 2.8 eV up, which is the classical barrier to capture without light. Any error in HSE06's gap passes into these energies. This capture is at the level (0/−1), 4.73 eV above the valence-band top and 1.63 eV below the conduction-band bottom. That isn't among the levels above, since the state at a charge of 0 misses being stable by 0.33 eV where it comes nearest. In that state, with one unpaired electron and 54% of the atoms' spin on two Hf and one Ag, it has 8 O at 2.27 to 2.54 Å and 4 Hf at 2.65 to 2.76 Å.", "At a charge of −1 and −2 at least one starting structure didn't settle, or moved atoms too far out for this cell, and is left out. Where Ag has a partly filled d or f shell, its levels are less sure, since r²SCAN misplaces such a shell. The spin isn't settled, since with two unpaired electrons the charge of +3 lies only about 0.13 eV higher than with none. The search stops at a charge of +4, though the defect may have more electrons to lose. So a level may be missing, and the formation energy too high where the Fermi level is low. Runs beyond it were made, but some didn't settle or moved atoms too far out for this cell. The search stops at a charge of −3, though the defect may have room for more electrons. So a level may be missing, and the formation energy too high where the Fermi level is high. Runs beyond it were made, but some didn't settle or moved atoms too far out for this cell.", "These further numbers aren't settled. A state at a charge of −2 isn't counted, since a rearrangement reached the far half of the cell. If it is counted, then by r²SCAN's own states, at +4, +3, +2, +1, 0, −1, −2 and −3, (+1/−2) lies 1.36 eV below the conduction-band bottom, and (−2/−3) lies 0.45 eV below the conduction-band bottom.", "The chemical potentials rest on energies at 0 K in r²SCAN, by our DFT code, of the elements, the host and any competing phases, each relaxed within its symmetry and searched for lower magnetic states in small cells. Those phases were picked from lists of known and predicted crystals by earlier calculations and learned potentials' estimates, so one may have been missed. Unmeasured cells that seem to be only the host with a little of the guest weren't counted.", "Only the nearest neighbours are listed, so longer bonds may be left out."], "on HSE06": ["The defect's levels aren't settled, since at a charge of −2 a rearrangement reached the far half of the cell. Started from the same rearrangement, the perfect supercell gains nothing that matters in PBEsol, so the rearrangement is the defect's own, and reaches too far for this cell. The study goes on without counting those runs of the defect, so none of the numbers below is settled. That leaves no calculated state at a charge of −2, though one there may be stable. It may lie far lower, so any formation energy below may be far too high, and any charge beyond those that were calculated is a guess.", "Our DFT code then relaxed the perfect cell and nine of the defect's structures in HSE06, on the same lattice. The perfect cell's atoms moved by up to 0.02 Å, which gained 0.04 eV, and the defect's structures were given the same moves beforehand. The valence-band top and the gap of 6.33 eV are HSE06's by our DFT code for the crystal's own cell, whose atoms were relaxed likewise, but on a k-mesh and with its symmetry kept. That narrowed the gap by 0.03 eV.", "At each structure's end our DFT code searched for a lower electronic state, with the net spin free. The atoms were held in that search, so it can miss a state that is lower only once they have moved. For the states that count it found none more than 0.03 eV lower.", "Its levels in HSE06 aren't settled, since not every run finished soundly.", "Counting from the valence-band top, the study from r²SCAN's energies, in HSE06's gap of 6.37 eV on r²SCAN's structure, has (+4/+3) at 0.91 eV; (+3/+1) at 1.31 eV; (+1/−1) at 5.06 eV; (−1/−3) unsettled at 5.41 eV.", "These further numbers aren't settled. A state at a charge of −1 isn't counted, since in the hybrid even the atoms far from the defect moved a long way. A state at a charge of −2 isn't counted, since a rearrangement reached the far half of the cell before the hybrid's own relaxation. If they are counted, then by HSE06's own states, at +4, +3, +2, +1, 0, −1, −2 and −3, (+4/+3) lies 0.72 eV above the valence-band top, (+3/+1) lies 1.16 eV above the valence-band top, (+1/−1) lies 1.34 eV below the conduction-band bottom, (−1/−2) lies 0.87 eV below the conduction-band bottom and (−2/−3) lies 0.28 eV below the conduction-band bottom."], "on DD-RSH-CAM": ["The defect's levels aren't settled, since at a charge of −2 a rearrangement reached the far half of the cell. Started from the same rearrangement, the perfect supercell gains nothing that matters in PBEsol, so the rearrangement is the defect's own, and reaches too far for this cell. The study goes on without counting those runs of the defect, so none of the numbers below is settled. That leaves no calculated state at a charge of −2, though one there may be stable. It may lie far lower, so any formation energy below may be far too high, and any charge beyond those that were calculated is a guess.", "Our DFT code then relaxed the perfect cell and nine of the defect's structures in DD-RSH-CAM, on the same lattice. The perfect cell's atoms moved by up to 0.02 Å, which gained 0.02 eV, and the defect's structures were given the same moves beforehand. The valence-band top and the gap of 7.35 eV are DD-RSH-CAM's by our DFT code for the crystal's own cell, whose atoms were relaxed likewise, but on a k-mesh and with its symmetry kept. That narrowed the gap by 0.01 eV. DD-RSH-CAM's share of exact exchange falls from 100% at short range to 21% at long range, which is the inverse of the crystal's electronic permittivity, and is half way between at 0.3 Å. Where a band edge is made of d levels whose shell isn't full, DD-RSH-CAM's gap can be far too wide: by 1 to 3 eV in the monoxides from MnO to NiO (Liu et al., 2020, J. Phys.: Condens. Matter 32, 015502). In our tests it is 0.7 eV too wide in TiO₂, whose shell is empty, and in LiCoO₂, whose cobalt has no moment, it is 6.5 eV where HSE06 gives 4.2.", "At each structure's end our DFT code searched for a lower electronic state, with the net spin free. The atoms were held in that search, so it can miss a state that is lower only once they have moved. For the states that count it found none more than 0.03 eV lower.", "Its levels in DD-RSH-CAM aren't settled, since not every run finished soundly.", "Counting from the valence-band top, the study from r²SCAN's energies, in HSE06's gap of 6.4 eV, has (+4/+3) at 0.91 eV; (+3/+1) at 1.31 eV; (+1/−1) at 5.06 eV; (−1/−3) unsettled at 5.41 eV. That puts (+4/+3) 5.46 eV, (+3/+1) 5.05 eV and (+1/−1) 1.31 eV below HSE06's conduction-band bottom.", "These further numbers aren't settled. A state at a charge of −1 isn't counted, since in the hybrid even the atoms far from the defect moved a long way. A state at a charge of −2 isn't counted, since a rearrangement reached the far half of the cell before the hybrid's own relaxation. If they are counted, then by DD-RSH-CAM's own states, at +4, +3, +2, +1, 0, −1, −2 and −3, (+4/+3) lies 1.25 eV above the valence-band top, (+3/+2) lies 1.61 eV above the valence-band top, (+2/+1) lies 1.63 eV above the valence-band top, (+1/−1) lies 1.60 eV below the conduction-band bottom, (−1/−2) lies 1.24 eV below the conduction-band bottom and (−2/−3) lies 0.60 eV below the conduction-band bottom."]}, "run_times": ["HSE06 single point, with a search for lower states, in our DFT code (60 atoms): 285 s on 8 vCPUs (AMD EPYC).", "HSE06 relaxation, with a search for lower states, in our DFT code, 10 runs (60 to 61 atoms): 189 to 2,759 s each on 8 vCPUs (AMD EPYC, Intel Xeon).", "HSE06 band edges of the host in our DFT code (6 atoms): 10 s on 16 vCPUs (AMD EPYC).", "HSE06 relaxation of the host's own cell in our DFT code (6 atoms): 26 s on 8 vCPUs (Intel Xeon).", "HSE06 band edges of the host in our DFT code (6 atoms): 33 s on 8 vCPUs (Intel Xeon).", "DD-RSH-CAM single point, with a search for lower states, in our DFT code (60 atoms): 470 s on 8 vCPUs (AMD EPYC).", "DD-RSH-CAM relaxation, with a search for lower states, in our DFT code, 10 runs (60 to 61 atoms): 292 to 2,258 s each on 8 vCPUs (AMD EPYC, Intel Xeon).", "DD-RSH-CAM band edges of the host in our DFT code (6 atoms): 11 s on 16 vCPUs (AMD EPYC).", "DD-RSH-CAM relaxation of the host's own cell in our DFT code (6 atoms): 35 s on 8 vCPUs (AMD EPYC).", "DD-RSH-CAM band edges of the host in our DFT code (6 atoms): 24 s on 8 vCPUs (AMD EPYC)."]}